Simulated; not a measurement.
{"formula": "MgMo2O4", "space_group": "Cm", "property": "magnetic ground state among collinear orders", "method": {"name": "r²SCAN+U (U = 2.7 eV on Mo)", "program": "dft", "known_error": "On oxides and halides with a U in our tests, it told rightly whether a magnet has a net moment or is an antiferromagnet in 158 of 184, missed measured ordered moments by 0.3 μB on average, and gave an order to 10 of 11 that really have none. Its competing phases and elements may have used any of our builds. Put on one zero, their energies agreed within 0.13 meV per atom in nine of ten, but about one magnetic run in fifty ended in another state."}, "notes": ["The moments are spins alone, and a site's is that within a sphere whose radius is about 0.4 of its atom's shortest bond. That holds only a third to three quarters of a 4d or 5d ion's spin.", "A label such as Mo8 counts that element's sites, in the structure's order.", "The gap in r²SCAN+U may be too narrow, but a U on Mo or W can also open a gap in a crystal that is really a metal."], "caution": "Some of these results are doubtful; see the notes after them.", "values": {"magnetic_order": "antiferromagnetic", "kind_of_order_is_decided_in_this_method": true, "net_moment_μB_per_formula_unit": 0.0, "site_moments_μB": {"Mo8": [1.68, -1.68], "Mo9": [1.67, -1.67], "Mo1": [1.63, -1.63], "Mo7": [1.65, -1.65], "Mo2": [1.64, -1.64], "Mo3": [1.73, -1.73], "Mo4": [1.66, -1.66], "Mo5": [1.65, -1.65], "Mo6": [1.54, -1.54], "O3": [0.04, -0.04], "O17": [0.03, -0.03], "O15": [0.04, -0.04], "O8": [0.03, -0.03], "O9": [0.05, -0.05], "O11": [0.06, -0.06]}, "list_of_orders": [{"order": "the ground state's order (spins opposed in all of the Mo5–Mo6 pairs at 2.81 Å, all of the Mo6–Mo7 pairs at 2.86 Å, all of the Mo3–Mo8 pairs at 3.09 Å, none of the Mo3–Mo4 pairs at 3.13 Å, all of the Mo5–Mo9 pairs at 3.76 Å, none of the Mo5–Mo7 pairs at 3.85 Å and none at 4.33 Å)", "energy_meV_per_magnetic_atom": -341}, {"order": "spins opposed in all of the Mo5–Mo6 pairs at 2.81 Å, all of the Mo6–Mo7 pairs at 2.86 Å, all of the Mo3–Mo8 pairs at 3.09 Å, all of the Mo3–Mo4 pairs at 3.13 Å, all of the Mo5–Mo9 pairs at 3.76 Å, all of the Mo5–Mo7 pairs at 3.85 Å and none at 4.33 Å", "energy_meV_per_magnetic_atom": -339}, {"order": "spins opposed in all of the Mo5–Mo6 pairs at 2.81 Å, all of the Mo6–Mo7 pairs at 2.86 Å, all of the Mo3–Mo8 pairs at 3.09 Å, all of the Mo3–Mo4 pairs at 3.13 Å, none of the Mo5–Mo9 pairs at 3.76 Å, all of the Mo5–Mo7 pairs at 3.85 Å and none at 4.33 Å", "energy_meV_per_magnetic_atom": -339}, {"order": "spins opposed in none of the Mo5–Mo6 pairs at 2.81 Å, all of the Mo6–Mo7 pairs at 2.86 Å, all of the Mo3–Mo8 pairs at 3.09 Å, none of the Mo3–Mo4 pairs at 3.13 Å, all of the Mo5–Mo9 pairs at 3.76 Å, all of the Mo5–Mo7 pairs at 3.85 Å and all at 4.33 Å", "energy_meV_per_magnetic_atom": -321}, {"order": "parallel spins", "energy_meV_per_magnetic_atom": 0}]}, "structure": {"cell": {"a": 10.018, "b": 6.507, "c": 15.151, "beta": 97.69}, "sites": [["Mg", "2a", 0, 0, 0], ["Mg", "2a", 0.0149, 0, 0.2384], ["Mg", "2a", 0.0306, 0, 0.6177], ["Mg", "2a", 0.325, 0, 0.6473], ["Mg", "2a", 0.6539, 0, 0.9528], ["Mg", "2a", 0.7031, 0, 0.3264], ["Mo", "2a", 0.1957, 0, 0.4528], ["Mo", "2a", 0.2794, 0, 0.8861], ["Mo", "2a", 0.3583, 0, 0.2835], ["Mo", "2a", 0.5084, 0, 0.1117], ["Mo", "2a", 0.7361, 0, 0.5992], ["Mo", "2a", 0.8284, 0, 0.7847], ["Mo", "4b", 0.0609, 0.2517, 0.7842], ["Mo", "4b", 0.2594, 0.25, 0.114], ["Mo", "4b", 0.4594, 0.248, 0.4509], ["O", "2a", 0.0075, 0, 0.3689], ["O", "2a", 0.0226, 0, 0.8692], ["O", "2a", 0.1683, 0, 0.7302], ["O", "2a", 0.1839, 0, 0.1856], ["O", "2a", 0.3134, 0, 0.0275], ["O", "2a", 0.3901, 0, 0.5267], ["O", "2a", 0.4743, 0, 0.8487], ["O", "2a", 0.5349, 0, 0.3809], ["O", "2a", 0.6282, 0, 0.7121], ["O", "2a", 0.7017, 0, 0.1943], ["O", "2a", 0.8264, 0, 0.0435], ["O", "2a", 0.8817, 0, 0.5158], ["O", "4b", 0.0782, 0.2774, 0.0267], ["O", "4b", 0.1367, 0.2182, 0.5509], ["O", "4b", 0.2408, 0.3078, 0.8695], ["O", "4b", 0.2728, 0.2185, 0.3666], ["O", "4b", 0.3881, 0.292, 0.683], ["O", "4b", 0.4435, 0.2211, 0.2031]], "relaxed_in": "r²SCAN+U (U = 2.7 eV on Mo)", "starting_structure": "a calculated one from the Materials Project"}, "ground_state": {"method": "r²SCAN+U", "program": "dft", "energy_above_hull_meV_per_atom": 68}, "notes_on_the_results": {"notes": ["By their coarse meshes of k-points, the list's energies can be several meV off.", "The crystal's relaxation began in space group P1 with 42 atoms in the primitive cell, and ended within 0.03 Å of the higher symmetry of space group Cm.", "The crystal lies 68 meV per atom above another structure of this formula, one from the Materials Project in space group Fd-3m.", "Spins are opposed in all of the Mo5–Mo6 pairs at 2.84 Å and in all of the Mo6–Mo7 pairs at 2.85 Å. The pairs that O bridges at over 140° are Mo–O–Mo at 4.32 Å (151°) and 4.57 Å (150°), all parallel.", "This is the lowest state found from 87 collinear starts. The list's distances and energies, per Mo, are from rougher runs with fewer k-points, on one structure from earlier in the search, far from the final one. With the two compared states relaxed and with the full k-points, this state lies 208 meV per Mo below parallel spins. The list leaves out further states, from −334 up.", "A U works against bonds between atoms of Mo or W, and favours moments in their place. In our tests the U stretched the Mo–Mo pairs of four halides 0.6 to 0.7 Å beyond their measured lengths, which r²SCAN alone missed by 0.2 to 0.3. It stretched two other crystals' by 0.2, and left several as they were. In this crystal, atoms of Mo or W have moments, and their polyhedra share edges or faces. Not all such neighbours really bond. But if these do, their moments, their couplings and the gap may be false, and a form with shorter bonds may be more stable. An oxide may also seem much more stable than it is: of 36 with such moments, the U lowered the energy above the hull in 28, and by over 100 meV per atom in 11."]}}